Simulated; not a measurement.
{"formula": "HfV6P4", "space_group": "P-6m2", "property": "relaxed structure and formation energy", "method": {"name": "r²SCAN", "program": "dft", "known_error": "On magnetic metals in our tests, it missed measured formation enthalpies by 0.08 eV per atom and volumes by 2% on average. Its competing phases and elements may have used any of our builds. Put on one zero, their energies agreed within 0.13 meV per atom in nine of ten, but about one magnetic run in fifty ended in another state."}, "notes": ["A learned potential took the relaxation's first steps, and DFT finished it. No distortion of lower symmetry was looked for, except any that an order of spins or orbitals brings, so the crystal may be unstable against one.", "The values with spin–orbit coupling rest on a further run, with no atom moved and the spins started along c. All the others leave it out.", "The hull is built from a list of measured and predicted phases of these elements, in the same method. Most of those were relaxed by a learned potential and then loosely by DFT, which in a few left the potential's cell as it was.", "In our tests the cohesive energies of 22 transition metals missed by 0.4 eV per atom on average, and a compound carries its elements' errors in proportion.", "The states at the Fermi level are averaged over about 0.1 eV.", "A label such as V1 counts that element's sites, in the structure's order.", "Our list of phases has no other structure of this formula, so none was compared.", "r²SCAN can give a metal moments that are too large, or that the real one lacks, and can choose the wrong order."], "structure": {"cell": {"a": 7.248, "c": 3.271}, "sites": [["Hf", "1a", 0, 0, 0], ["V", "3j", 0.5323, 0.4677, 0], ["V", "3k", 0.2015, 0.7985, 0.5], ["P", "1c", "1/3", "2/3", 0], ["P", "3k", 0.8202, 0.1798, 0.5]], "relaxed_in": "r²SCAN", "before_relaxation": {"source": "a calculated one, made by putting other elements into a structure from the Materials Project or the Crystallography Open Database and relaxing it with the learned potential PET-OMat", "space_group": "P-6m2", "cell": {"a": 7.295, "c": 3.24}, "sites": [["Hf", "1a", 0, 0, 0], ["V", "3j", 0.5339, 0.4661, 0], ["V", "3k", 0.2007, 0.7993, 0.5], ["P", "1c", "1/3", "2/3", 0], ["P", "3k", 0.8231, 0.1769, 0.5]]}}, "values": {"formation_energy_eV_per_atom": -0.93, "energy_above_hull_meV_per_atom": 59, "cohesive_energy_eV_per_atom": 5.29, "band_gap_eV": 0.0, "states_at_fermi_level_per_eV_per_atom": 0.56, "unenhanced_sommerfeld_coefficient_mJ_per_K2_per_mol_of_atoms": 1.31, "density_g_per_cm3": 6.79, "volume_Å3_per_atom": 13.53, "magnetic_order": "ferrimagnetic", "kind_of_order_is_decided_in_this_method": true, "net_moment_μB_per_formula_unit": 2.26, "formation_energy_with_spin_orbit_eV_per_atom": -0.93, "band_gap_with_spin_orbit_eV": 0.0, "states_at_fermi_level_with_spin_orbit_per_eV_per_atom": 0.56, "dimensions_of_bonding": 3, "is_polar": false, "nearest_neighbours_Å": {"V–P": 2.33, "Hf–P": 2.79}, "neighbours": {"Hf": "6 P at 2.79 Å, 6 V at 3.01 Å and 2 Hf at 3.27 Å [HfP₆ trigonal prism]", "V1": "5 P (4 at 2.45 and 1 at 2.50 Å) and 8 V (4 at 2.74, 2 at 2.92 and 2 at 3.27 Å)", "V2": "4 P (2 at 2.33 and 2 at 2.41 Å), 8 V (4 at 2.74, 2 at 2.87 and 2 at 3.27 Å) and 2 Hf at 3.01 Å [VP₄ tetrahedron, angles 89 to 114°]", "P1": "9 V (6 at 2.33 and 3 at 2.50 Å)", "P2": "6 V (2 at 2.41 and 4 at 2.45 Å) and 2 Hf at 2.79 Å"}, "lowest_mixture_of_other_formulas": [{"formula": "V12P7", "space_group": "P-6", "share_of_atoms": 0.74, "formation_energy_eV_per_atom": -0.916, "structure_is_from": "the Materials Project"}, {"formula": "HfVP", "space_group": "Pnma", "share_of_atoms": 0.234, "formation_energy_eV_per_atom": -1.173, "structure_is_from": "the Materials Project"}, {"formula": "HfP", "space_group": "P6_3/mmc", "share_of_atoms": 0.026, "formation_energy_eV_per_atom": -1.437, "structure_is_from": "the Materials Project"}], "energy_above_that_mixture_meV_per_atom": 59}, "notes_on_the_results": {"notes": ["Through its 6 P, Hf shares faces with 2 Hf, edges with 12 V, and corners with 12 V. Through its 5 P, V1 shares edges with 2 Hf and 8 V, and corners with 4 Hf and 12 V (V–P–V 120 to 137°). Through its 4 P, V2 shares edges with 2 Hf and 6 V, and corners with 14 V (V–P–V 89 to 138°).", "The formation energy is relative to hcp Hf, bcc V and black P (measured enthalpies usually start from red P or else from white P, which lies higher)."]}, "run_times": {"relaxation_and_ground_state": ["r²SCAN single point, 3 runs (11 atoms, spin-polarised): from 40 s (112 k-points) to 2.4 min (275 k-points, light settings) on 4 vCPUs (AMD EPYC), summing to 4.1 min.", "r²SCAN single point, 2 runs (spin-polarised, light settings): 49 s (11 atoms, 275 k-points) and 2.8 min (22 atoms, 150 k-points) on 16 vCPUs (AMD EPYC).", "r²SCAN relaxation (11 atoms, 300 k-points, spin-polarised, 7 steps): 20 s on 16 vCPUs (AMD EPYC).", "r²SCAN single point, 10 runs (11 atoms, light settings): from 10 s (275 k-points) to 43 s (275 k-points, spin-polarised) on 4 vCPUs (AMD EPYC), summing to 4.5 min.", "r²SCAN single point, 5 runs (spin-polarised): from 13 s (11 atoms, 735 k-points) to 34 s (22 atoms, 198 k-points, light settings) on 16 vCPUs (AMD EPYC), summing to 2.1 min.", "r²SCAN single point with band energies (11 atoms, 735 k-points, bands at 144 k-points, spin-polarised): 28 s on 16 vCPUs (AMD EPYC).", "r²SCAN single point with density of states (11 atoms, 144 k-points, 1,152-point k-mesh for the density of states, spin-polarised): 24 s on 16 vCPUs (AMD EPYC).", "r²SCAN+SOC single point with density of states (11 atoms, 144 k-points, 1,152-point k-mesh for the density of states): 36 s on 16 vCPUs (AMD EPYC).", "Together these used 2.6 vCPU-hours."]}}